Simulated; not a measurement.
{"formula": "Pm6WO12", "space_group": "R-3", "property": "effective masses", "method": {"name": "r²SCAN without spin–orbit coupling or phonons, as the bare bands' conductivity masses, averaged over each edge's carriers at 300 K", "program": "Our DFT code and BoltzTraP2 26.3.1"}, "notes": ["A carrier's mass is the harmonic mean over directions.", "The distance to the next band is the least at one k-point, among the states within 0.1 eV of the edge.", "Spin–orbit coupling on its heavy atoms can change the masses markedly.", "Real 4f levels, which are left out, can lie within the gap, and then take the place of a band edge.", "Coordinates of k are in the reciprocal axes of the conventional cell.", "The remaining notes are on the crystal's structure and ground state.", "Pm is calculated as trivalent, with its 4f electrons held in the core, so their moment and levels are left out. Its PAW file is pslibrary's, regenerated with an added f projector that was set by agreement with VASP.", "The gap in r²SCAN is usually too narrow, but the 4f levels that are left out, above all Pr's and Tb's, can really lie inside a wide gap, and make the real one narrower still.", "With spin–orbit coupling a gap in r²SCAN is usually too narrow, so it needn't be nearer the real one than the gap without.", "The ground state's values with spin–orbit coupling are our DFT code's without it, plus the changes that VASP finds in r²SCAN, since our DFT code can't add it with our PAW files that hold 4f electrons in the core."], "caution": "Some of these results are doubtful; see the notes after them.", "values": {"electron_mass_mₑ": 9.4, "electron_masses_by_direction_mₑ": {"in the ab plane": 15, "along c": 5.4}, "electron_density_of_states_mass_mₑ": 14, "effective_density_of_conduction_states_at_300_K_per_cm3": 1.3e+21, "conduction_bottom_at": "near k = (0, 0, 1.03)", "distance_to_the_next_conduction_band_eV": 0.05, "hole_mass_mₑ": 3.5, "hole_masses_by_direction_mₑ": {"in the ab plane": 2.7, "along c": 9.5}, "hole_density_of_states_mass_mₑ": 11, "effective_density_of_valence_states_at_300_K_per_cm3": 9e+20, "valence_top_at": "near k = (0.5, −0.42, 0.12)", "distance_to_the_next_valence_band_eV": 0.0}, "structure": {"cell": {"a": 10.062, "c": 9.645}, "sites": [["Pm", "18f", 0.0457, 0.2568, 0.6449], ["W", "3a", 0, 0, 0], ["O", "18f", 0.0361, 0.2254, 0.4026], ["O", "18f", 0.0395, 0.1788, 0.8911]], "relaxed_in": "r²SCAN", "starting_structure": "a calculated one from the Alexandria database"}, "ground_state": {"method": "r²SCAN", "program": "our DFT code", "energy_above_hull_meV_per_atom": 0, "magnetic_order_without_4f_moments": "none"}, "notes_on_the_results": {"notes": ["The remaining notes are on the crystal's structure and ground state.", "The ground state's band edges weren't searched for again with spin–orbit coupling, so its gap with that may be too wide."], "on_the_method": {"known_error": "We have no test on bands as narrow as its electrons' and holes', whose masses depend strongly on the functional, and whose real carriers often hop as small polarons."}}, "run_times": {"this_property": ["Our DFT code, r²SCAN single point with band energies, 6 runs (19 atoms, 54 k-points): from 4 s (bands at 40 k-points) to 52 s (bands at 320 k-points) on 16 vCPUs, summing to 1.8 min.", "Our DFT code, r²SCAN single point with band energies (19 atoms, 54 k-points, bands at 2 k-points): 18 s on 4 vCPUs (Intel Xeon).", "BoltzTraP2, band interpolation and Boltzmann transport (19 atoms, 8 bands, 545 irreducible k-points): 18 s on 4 vCPUs (Intel Xeon).", "Together these used 31 vCPU-minutes."]}}